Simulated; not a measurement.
{"formula": "Li2IrO3", "space_group": "C2/m", "property": "formation and cohesive energy", "units": {"formation energy": "eV per atom", "cohesive energy": "eV per atom"}, "notes": ["These energies are for 0 K, without zero-point motion, and without spin–orbit coupling unless their method names it.", "The starting structure is a calculated one from the Open Quantum Materials Database, with 12 atoms in the primitive cell.", "Each ground state has the lowest of a few collinear magnetic orders, which needn't be the real crystal's.", "A method without structure_from relaxed the crystal itself. Its time sums all of its runs on this crystal, with any search of magnetic orders. A method with structure_from starts from that ground state, whose runs its time leaves out, and so does one with relaxed_again_from, which then relaxes the crystal by its own method. Runs on elements and free atoms, which many crystals share, are mostly left out too. Machines differ, so like runs' times can differ severalfold. K-points are counted before symmetry."], "notes_on_several_methods": [{"methods": ["LDA", "PBEsol", "optB86b-vdW", "PBE+D3", "rev-vdW-DF2", "revPBE+D3", "vdW-DF-cx", "vdW-DF3-opt2"], "note": "The ground state's runs didn't search the filling of the open d or f shell, so a state of lower energy, perhaps with a gap, may have been missed."}], "calculated": {"the local density approximation": [{"method": "LDA", "program": "our DFT code", "notes": ["Its PAW files were made for PBE, and in tests two programs' LDA formation energies typically differed by 0.01 eV per atom, and by 0.02 in oxides."], "values": {"formation energy": -1.664}, "magnetic_order": "antiferromagnetic, undecided", "vCPU_hours": 0.89, "longest_run": "Our DFT code, LDA relaxation (24 atoms, 432 k-points, spin-polarised, 6 steps): 76 s on 16 vCPUs (Intel Xeon)"}], "GGAs": [{"method": "BLYP", "program": "our DFT code", "values": {"formation energy": -1.528}, "magnetic_order": "none", "vCPU_hours": 0.54, "longest_run": "Our DFT code, BLYP single point (24 atoms, 72 k-points, spin-polarised, light settings): 21 s on 4 vCPUs (Intel Xeon)"}, {"method": "PBE", "program": "our DFT code", "values": {"formation energy": -1.399}, "magnetic_order": "none", "vCPU_hours": 0.42, "longest_run": "Our DFT code, PBE relaxation (12 atoms, 360 k-points, spin-polarised, 16 steps): 23 s on 16 vCPUs (AMD EPYC)"}, {"method": "PBEsol", "program": "our DFT code", "values": {"formation energy": -1.434}, "magnetic_order": "antiferromagnetic, undecided", "vCPU_hours": 1.1, "longest_run": "Our DFT code, PBEsol single point (12 atoms, 192 k-points, spin-polarised, light settings): 60 s on 4 vCPUs (Intel Xeon)"}, {"method": "revPBE", "program": "our DFT code", "values": {"formation energy": -1.269}, "magnetic_order": "none", "vCPU_hours": 0.44, "longest_run": "Our DFT code, revPBE relaxation (12 atoms, 360 k-points, spin-polarised, 16 steps): 32 s on 16 vCPUs (AMD EPYC)"}, {"method": "RPBE", "program": "our DFT code", "values": {"formation energy": -1.26}, "magnetic_order": "none", "vCPU_hours": 0.64, "longest_run": "Our DFT code, RPBE relaxation (12 atoms, 360 k-points, spin-polarised, 16 steps): 64 s on 16 vCPUs (Intel Xeon)"}], "GGAs with dispersion forces": [{"method": "BEEF-vdW", "program": "VASP 6.6.1", "values": {"formation energy": -1.423}, "magnetic_order": "none"}, {"method": "optB86b-vdW", "program": "VASP 6.6.1", "values": {"formation energy": -1.524}, "magnetic_order": "ferromagnetic, undecided"}, {"method": "optB88-vdW", "program": "VASP 6.6.1", "values": {"formation energy": -1.628}, "magnetic_order": "none"}, {"method": "PBE+D3", "program": "our DFT code", "values": {"formation energy": -1.449}, "magnetic_order": "antiferromagnetic, undecided", "vCPU_hours": 1.0, "longest_run": "Our DFT code, PBE+D3 single point (12 atoms, 192 k-points, spin-polarised, light settings): 51 s on 4 vCPUs (Intel Xeon)"}, {"method": "rev-vdW-DF2", "program": "VASP 6.6.1", "values": {"formation energy": -1.513}, "magnetic_order": "ferromagnetic, undecided"}, {"method": "revPBE+D3", "program": "our DFT code", "values": {"formation energy": -1.392}, "magnetic_order": "antiferromagnetic, undecided", "vCPU_hours": 1.1, "longest_run": "Our DFT code, revPBE+D3 single point (12 atoms, 192 k-points, spin-polarised, light settings): 35 s on 16 vCPUs (Intel Xeon)"}, {"method": "rVV10", "program": "VASP 6.6.1", "values": {"formation energy": -1.58}, "magnetic_order": "none"}, {"method": "vdW-DF-cx", "program": "VASP 6.6.1", "values": {"formation energy": -1.464}, "magnetic_order": "ferromagnetic, undecided"}, {"method": "vdW-DF2", "program": "VASP 6.6.1", "values": {"formation energy": -1.702}, "magnetic_order": "none"}, {"method": "vdW-DF3-opt2", "program": "VASP 6.6.1", "values": {"formation energy": -1.544}, "magnetic_order": "ferromagnetic, undecided"}], "meta-GGAs": [{"method": "LAK", "program": "VASP 6.6.1", "values": {"formation energy": -1.593}, "magnetic_order": "antiferromagnetic"}, {"method": "MS2", "program": "VASP 6.6.1", "values": {"formation energy": -1.44}, "magnetic_order": "none"}, {"method": "r²SCAN", "program": "our DFT code", "values": {"formation energy": -1.558, "cohesive energy": 4.69}, "magnetic_order": "none", "vCPU_hours": 2.6, "longest_run": "Our DFT code, r²SCAN relaxation (24 atoms, 192 k-points, spin-polarised, 13 steps): 98 s on 16 vCPUs (AMD EPYC)"}, {"method": "r²SCAN", "program": "VASP 6.6.1", "values": {"formation energy": -1.55, "cohesive energy": 4.66}, "magnetic_order": "antiferromagnetic"}, {"method": "r²SCAN+D3", "program": "our DFT code", "values": {"formation energy": -1.598}, "magnetic_order": "none", "vCPU_hours": 2.5, "longest_run": "Our DFT code, r²SCAN+D3 single point (12 atoms, 192 k-points, spin-polarised, light settings): 2.4 min on 4 vCPUs (Intel Xeon)"}, {"method": "r²SCAN+D4", "program": "our DFT code", "values": {"formation energy": -1.582}, "magnetic_order": "none", "vCPU_hours": 3.5, "longest_run": "Our DFT code, r²SCAN+D4 single point (12 atoms, 192 k-points, spin-polarised, light settings): 2.2 min on 4 vCPUs (Intel Xeon)"}, {"method": "r²SCAN+rVV10", "program": "our DFT code", "values": {"formation energy": -1.587, "cohesive energy": 4.82}, "magnetic_order": "none", "vCPU_hours": 2.7, "longest_run": "Our DFT code, r²SCAN+rVV10 relaxation (24 atoms, 192 k-points, spin-polarised, 14 steps): 1.9 min on 16 vCPUs (Intel Xeon)"}, {"method": "SCAN", "program": "VASP 6.6.1", "values": {"formation energy": -1.575}, "magnetic_order": "antiferromagnetic"}, {"method": "r²SCAN+rVV10, corrected for spin–orbit coupling", "program": "our DFT code", "structure_from": "r²SCAN+rVV10", "spin_orbit_shift_from": {"formation energy": "r²SCAN+rVV10+SOC in our DFT code"}, "values": {"formation energy": -1.601}, "vCPU_hours": 0.054, "longest_run": "Our DFT code, r²SCAN+rVV10+SOC single point with band energies (12 atoms, 5×5×5 k-mesh, bands at 15 k-points): 49 s on 4 vCPUs (Intel Xeon)"}, {"method": "r²SCAN, corrected for spin–orbit coupling", "program": "our DFT code", "structure_from": "r²SCAN", "spin_orbit_shift_from": {"formation energy": "r²SCAN+SOC in our DFT code"}, "values": {"formation energy": -1.572}, "vCPU_hours": 0.049, "longest_run": "Our DFT code, r²SCAN+SOC single point with band energies (12 atoms, 5×5×5 k-mesh, bands at 14 k-points): 44 s on 4 vCPUs (Intel Xeon)"}], "hybrid functionals": [{"method": "B3LYP", "program": "our DFT code", "values": {"formation energy": -1.603}, "magnetic_order": "none", "vCPU_hours": 36, "longest_run": "Our DFT code, B3LYP relaxation (24 atoms, 40 k-points, spin-polarised, 8 steps): 88 min on 16 vCPUs (Intel Xeon)"}, {"method": "HSE06", "program": "our DFT code", "values": {"formation energy": -1.422}, "magnetic_order": "ferromagnetic", "vCPU_hours": 29, "longest_run": "Our DFT code, HSE06 relaxation (24 atoms, 40 k-points, spin-polarised, 12 steps): 63 min on 16 vCPUs (AMD EPYC)"}, {"method": "HSE06+D3", "program": "our DFT code", "values": {"formation energy": -1.479}, "magnetic_order": "antiferromagnetic", "vCPU_hours": 33, "longest_run": "Our DFT code, HSE06+D3 relaxation (24 atoms, 48 k-points, spin-polarised, 9 steps): 73 min on 16 vCPUs (Intel Xeon)"}, {"method": "HSEsol", "program": "our DFT code", "values": {"formation energy": -1.479}, "magnetic_order": "antiferromagnetic", "vCPU_hours": 38, "longest_run": "Our DFT code, HSEsol relaxation (24 atoms, 40 k-points, spin-polarised, 9 steps): 1.7 h on 16 vCPUs (Intel Xeon)"}, {"method": "PBE0", "program": "our DFT code", "values": {"formation energy": -1.442}, "magnetic_order": "antiferromagnetic, undecided", "vCPU_hours": 46, "longest_run": "Our DFT code, PBE0 relaxation (24 atoms, 40 k-points, spin-polarised, 11 steps): 1.9 h on 16 vCPUs (Intel Xeon)"}, {"method": "r²SCAN0", "program": "our DFT code", "values": {"formation energy": -1.561}, "magnetic_order": "antiferromagnetic, undecided", "vCPU_hours": 35, "longest_run": "Our DFT code, r²SCAN0 relaxation (24 atoms, 40 k-points, spin-polarised, 9 steps): 75 min on 16 vCPUs (AMD EPYC)"}, {"method": "r²SCANh", "program": "our DFT code", "values": {"formation energy": -1.562}, "magnetic_order": "none", "vCPU_hours": 24, "longest_run": "Our DFT code, r²SCANh relaxation (24 atoms, 40 k-points, spin-polarised, 7 steps): 57 min on 16 vCPUs (Intel Xeon)"}, {"method": "HSE06, corrected for spin–orbit coupling", "program": "our DFT code", "structure_from": "HSE06", "spin_orbit_shift_from": {"formation energy": "r²SCAN+SOC in our DFT code"}, "values": {"formation energy": -1.441}, "vCPU_hours": 1.3, "longest_run": "Our DFT code, r²SCAN+SOC single point with density of states (12 atoms, 180 k-points, 1,440-point k-mesh for the density of states): 4.2 min on 16 vCPUs (Intel Xeon)"}]}, "without_a_value": [{"methods": ["AM05 in VASP"], "why": "It ran, and gave no value of this that we count. Its report says: Elemental O couldn't be calculated in AM05, so there is no formation energy."}, {"methods": ["revTPSS in VASP"], "why": "Our set-up doesn't run it."}, {"methods": ["r²SCAN-L in VASP"], "why": "Our set-up doesn't run it."}, {"methods": ["OFR2 in VASP"], "why": "Our set-up doesn't run it."}], "notes_on_the_results": {"notes_on_several_methods": [{"methods": ["BEEF-vdW", "optB88-vdW", "rVV10", "MS2", "r²SCAN in our DFT code", "r²SCAN+D3", "r²SCAN+D4", "r²SCAN+rVV10", "r²SCAN+rVV10, corrected for spin–orbit coupling", "r²SCAN, corrected for spin–orbit coupling", "B3LYP", "r²SCANh"], "note": "Its relaxed structure has space group P-1."}]}}